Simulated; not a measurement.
{"formula": "LiAtO3", "space_group": "P6_3", "property": "refractive index and optical absorption", "method": {"name": "r²SCAN with spin–orbit coupling, by independent particles, with the shift that would give HSE06's gap without the coupling, and without excitons, local fields or phonons", "program": "dft", "known_error": "In our tests it missed 15 measured gaps of compounds of Tl, Pb or Bi by 0.4 eV on average, mostly too low, and eight refractive indices were 4% too high."}, "notes": ["Each transition is smeared by 0.1 eV, which limits how well an onset is placed.", "The remaining notes are on the crystal's structure and ground state.", "Nearly all the compounds of At from which the hull is built are copies of like elements' compounds, so a missing competing phase is likelier than usual.", "Spin–orbit coupling, left out unless a result names it, is strong in At. In our r²SCAN tests it raised four astatides' formation energies by 0.2 eV per At atom, lowered KAtF₄'s by as much, and narrowed the astatides' gaps by up to 0.9 eV.", "The gap in r²SCAN is typically 20 to 30% too narrow, by our tests.", "With spin–orbit coupling a gap in r²SCAN is usually too narrow, so it needn't be nearer the real one than the gap without."], "caution": "The crystal's structure or ground state is in some doubt; see the notes after the results.", "values": {"refractive_index_at_long_wavelengths": 2.27, "electronic_permittivity": 5.15, "refractive_index_at_589_nm": 2.39, "refractive_index_at_589_nm_by_polarisation": {"across c": 2.47, "along c": 2.22}, "birefringence_at_long_wavelengths": 0.21, "birefringence_at_589_nm": 0.252, "abbe_number": 13, "onset_of_direct_absorption_at_1_per_μm_eV": 3.38, "onset_above_band_gap_eV": 0.47, "onset_of_direct_absorption_at_10_per_μm_eV": 3.64, "direct_absorption_at_589_nm_per_μm": 0, "efficiency_of_an_ideal_solar_cell_0.5_μm_thick_by_direct_absorption_percent": 1.6}, "structure": {"cell": {"a": 5.426, "c": 4.94}, "sites": [["Li", "2a", 0, 0, 0], ["At", "2b", "1/3", "2/3", 0.0336], ["O", "6c", 0.0535, 0.3354, 0.2418]], "relaxed_in": "r²SCAN", "starting_structure": "a guess, made by putting other elements into another crystal's structure, with its cell estimated from like compounds, by learned potentials and a fit to DFT's volumes"}, "ground_state": {"method": "r²SCAN", "program": "dft", "energy_above_hull_meV_per_atom": 26, "magnetic_order": "none"}, "notes_on_the_results": {"notes": ["Every transition is moved up by 0.78 eV, which without the coupling would make the least direct gap 4.36 eV, as in HSE06. The coupling narrows r²SCAN's least direct gap by 1.08 eV, to 2.49 eV, which the shift makes 3.27 eV. It narrows r²SCAN's band gap by 0.99 eV, and the same change turns the 3.90 eV in HSE06 into 2.91 eV.", "Some polarisation reaches 1 per μm at 3.36 eV, and at 3.57 eV all of them do, a spread of 0.21 eV. By axis, it is first reached at 3.36 eV across c and 3.57 eV along c.", "Up to 10 eV, the mean ε₂, smoothed by 0.1 eV, has peaks of 6.2 at 5.9 eV and 5.5 at 7.1 eV.", "Sunlight (AM1.5G) offers 2.4 mA/cm² above the band gap of 2.91 eV, of which a film 500 nm thick on a mirror, with no reflection at its front, absorbs 0.7 by direct transitions. With only the radiative loss of a perfect absorber with that gap, a film's efficiency would be 1.6%. With so indirect a gap a real film also absorbs with a phonon's help, as silicon does, and could be far more efficient.", "Without the coupling, by the same functional and shift, absorption would reach 1 per μm at 4.36 eV, which is 0.46 eV above its band gap of 3.90 eV; the index at 589 nm would be 2.30; the Abbe number would be 20.0; a film's efficiency would be 0.0%.", "The remaining notes are on the crystal's structure and ground state.", "The crystal lies 26 meV per atom above another structure of this formula, one built by analogy with a form of NaIO₃, in space group Pnma."]}, "run_times": {"this_property": ["r²SCAN single point (10 atoms, 5×5×5 k-mesh): 7 s on 4 vCPUs (Intel Xeon).", "HSE06 single point with band energies (10 atoms, 4×4×4 k-mesh, bands at 4 k-points): 44 s on 16 vCPUs (Intel Xeon).", "r²SCAN+SOC single point with band energies (10 atoms, 5×5×5 k-mesh, with a search for the band edges over many further k-points): 42 s on 16 vCPUs (Intel Xeon).", "r²SCAN+SOC single point with independent-particle optics (10 atoms, 150 k-points, 18,750-point k-mesh for the optics, 58 empty bands): 24 min on 32 vCPUs (Intel Xeon).", "r²SCAN single point with independent-particle optics (10 atoms, 150 k-points, 18,750-point k-mesh for the optics, 29 empty bands): 4.7 min on 16 vCPUs (Intel Xeon).", "r²SCAN single point with independent-particle optics (10 atoms, 150 k-points, 29 empty bands, k·p interpolation between the k-points): 7.1 min on 4 vCPUs (Intel Xeon).", "Together these used 15 vCPU-hours."]}}